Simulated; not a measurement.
{"formula": "Fe3Al2Si", "space_group": "P-3m1", "property": "magnetic ground state among collinear orders", "method": {"name": "r²SCAN", "program": "dft", "known_error": "On metals of V to Ni other than oxides and halides in our tests, it told rightly whether a magnet has a net moment or is an antiferromagnet in 82 of 96, made strong magnets' net moments 14% too large on average, and gave moments to 13 of 22 that have no magnetic order. Its competing phases and elements may have used one too. Put on one zero, their energies agreed within 0.13 meV per atom in nine of ten, but about one magnetic run in fifty ended in another state."}, "notes": ["The moments are spins alone, and a site's is that within a sphere whose radius is about 0.4 of its atom's shortest bond.", "A label such as Fe1 counts that element's sites, in the structure's order.", "r²SCAN puts the magnetic metals Cr, Fe and Co too low in energy beside many of their compounds, so one that has been made can seem unstable, most of all where that element is among its competing phases.", "r²SCAN can give a metal moments that are too large, or that the real one lacks, and can choose the wrong order."], "caution": "Some of these results are doubtful; see the notes after them.", "structure": {"cell": {"a": 3.974, "c": 4.907}, "sites": [["Fe", "1a", 0, 0, 0], ["Fe", "2d", "1/3", "2/3", 0.3474], ["Al", "2d", "1/3", "2/3", 0.8432], ["Si", "1b", 0, 0, 0.5]], "relaxed_in": "r²SCAN", "starting_structure": "a calculated one from the Alexandria database"}, "values": {"magnetic_order": "antiferromagnetic", "kind_of_order_is_decided_in_this_method": false, "net_moment_μB_per_formula_unit": 0.0, "site_moments_μB": {"Fe1": [0.53, -0.53], "Fe2": [1.12, -1.12]}, "list_of_orders": [{"order": "spins opposed in none of the Fe2–Fe2 pairs at 2.72 Å, all of the Fe1–Fe2 pairs at 2.85 Å and none of the Fe2–Fe2 pairs at 4.09 Å (0.3 to 0.7 μB on Fe)", "energy_meV_per_magnetic_atom": 0}, {"order": "spins opposed in none of the Fe2–Fe2 pairs at 2.72 Å and all at 4.09 Å (0.7 μB on only 2/3 of the Fe)", "energy_meV_per_magnetic_atom": 5.6}, {"order": "spins opposed in 1/3 of the Fe2–Fe2 pairs at 2.72 Å, 2/3 of the Fe1–Fe2 pairs at 2.85 Å and 2/3 of the Fe2–Fe2 pairs at 4.09 Å (0.2 to 0.5 μB on Fe)", "energy_meV_per_magnetic_atom": 15.9}, {"order": "the ground state's order (spins opposed in 2/3 of the Fe2–Fe2 pairs at 2.72 Å, 2/3 of the Fe1–Fe2 pairs at 2.85 Å and 2/3 of the Fe2–Fe2 pairs at 4.09 Å)", "energy_meV_per_magnetic_atom": 18.1}]}, "ground_state": {"method": "r²SCAN", "program": "dft", "energy_above_hull_meV_per_atom": 66}, "notes_on_the_results": {"notes": ["By their coarse meshes of k-points, the list's energies can be several meV off.", "The magnetic order is undecided, since the lowest states are too close to rank with confidence. One of them has a net moment of 1.1 μB per formula unit, and the values are for another. Spins are opposed in 2/3 of the Fe2–Fe2 pairs at 2.74 Å and in 2/3 of the Fe1–Fe2 pairs at 2.86 Å. The spins form alternating (102) layers, 2.0 Å apart.", "This is the lowest state found from 15 collinear starts. The list's distances and energies, per Fe, are from rougher runs with fewer k-points, on the structure relaxed from parallel spins. With the two compared states relaxed and with the full k-points, this state lies 2.5 meV per Fe below parallel spins. The order that is lowest in the list ends 2.4 meV per Fe above this one. The list leaves out the state without moments, which lies at +20.", "In its magnetic order, a distortion strains the crystal by up to 1.7% and shifts atoms by up to 0.05 Å, which is averaged out in the structure that is given."]}}